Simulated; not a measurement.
{"formula": "ZnMo2O7", "space_group": "P2_1", "property": "point defect", "of": {"defect": "Al on Zn's site"}, "method": {"name": "r²SCAN supercell at one k-point, searched from several starting structures in PBEsol, relaxed in VASP, given its energies by single points in our DFT code, corrected for its size, and set against HSE06's band edges", "program": "VASP 6.6.1 for the supercells' structures, with our DFT code for their energies, our DFT code for the band edges and the permittivity, and pydefect 0.10.1 for the correction", "known_error": "Twenty donors' levels were 0.15 eV from measured ones on average, but the seven deeper than 0.1 eV were 0.4 off and the worst 1.4; formation energies were 0.5 eV off for Schottky and Frenkel pairs, nearly all in halides, and a like calculation of neutral oxygen vacancies was 0.8 eV off. All those tests but the oxygen vacancies' had VASP's energies for the supercells, and not our DFT code's. The cells weren't relaxed again in our DFT code, which would usually change the energies only slightly. A capture's relaxation and emission peak are more sensitive to that."}, "notes": ["Charges from +1 to −3 were calculated, in a supercell of 60 atoms whose images lie 9.8 Å apart. There, at one mean-value k-point, away from Γ, VASP relaxed 19 defect structures with PBEsol, and then, with r²SCAN, the best at each charge that the defect held. A relaxation stops, often at its first step in the second functional, once it is predicted to gain under 4 meV more in the first or 8 meV in the second, and that gain is counted. One that runs out of steps may have up to 50 meV left. The size correction (after Kumagai and Oba) uses a static permittivity of 6.3 to 8.3 by axis.", "Only the nearest neighbours are listed, so longer bonds may be left out. In such a compound of Mo, HSE06's gap may be too wide as well as too narrow, and the levels' depths err with it. The edges' error also passes into the formation energies of charged states, and of those with a shallow or localised carrier.", "The remaining notes are on the crystal's structure and ground state.", "In a wide-gap oxide of Ti, V, Nb, Ta, Mo or W, the gap in r²SCAN is typically 0 to 15% below the measured edge of absorption, by our tests."], "caution": "Some of these results are doubtful; see the notes after them.", "values": {"host_band_gap_eV": 4.85, "stable_charges": [1, 0], "further_charges_may_be_stable": true, "transition_levels": [{"charges": "+1/0", "above_valence_band_eV": 3.48, "below_conduction_band_eV": 1.37, "kind": "electron localised at the defect"}], "formation_energy_with_fermi_level_at_valence_band_top_eV": {"+1": -2.41, "0": 1.07}, "formation_energy_with_fermi_level_in_mid_gap_eV": 0.02, "growth_for_these_energies": {"favours_the_defect": "most", "chemical_potentials_from_elements_at_0_K_eV": {"Al": -6.68, "Zn": -2.4}, "in_equilibrium_with": ["the phases into which the crystal would decompose, in its place", "solid MoO₃ from the Materials Project", "solid ZnMoO₄ from the Materials Project", "solid Mo₉O₂₆ from the Materials Project", "solid Al₂Mo₃O₁₂ from the Materials Project"]}, "unpaired_electrons": {"+1": 0, "0": 1}, "capture_of_a_carrier": {"charge_before": 0, "captures": "hole", "zero_phonon_line_eV": 3.48, "relaxation_energy_eV": 0.85, "mean_phonon_energy_meV": 90, "huang_rhys_factor": 9.5, "classical_barrier_to_nonradiative_capture_eV": 2.04, "emission_peak_if_radiative_eV": 2.63, "emission_width_at_300_K_eV": 0.67}}, "structure": {"cell": {"a": 5.303, "b": 8.843, "c": 7.757, "beta": 84.76}, "sites": [["Zn", "2a", 0.148, 0, 0.3988], ["Mo", "2a", 0.3249, 0.4749, 0.8893], ["Mo", "2a", 0.3853, 0.6155, 0.3385], ["O", "2a", 0.0248, 0.5058, 0.8195], ["O", "2a", 0.1965, 0.4894, 0.4658], ["O", "2a", 0.2543, 0.7882, 0.409], ["O", "2a", 0.3099, 0.0889, 0.5983], ["O", "2a", 0.4023, 0.2853, 0.8654], ["O", "2a", 0.3266, 0.5333, 0.1191], ["O", "2a", 0.4558, 0.0772, 0.244]], "relaxed_in": "r²SCAN", "starting_structure": "a calculated one from the Alexandria database"}, "ground_state": {"method": "r²SCAN", "program": "our DFT code", "energy_above_hull_meV_per_atom": 52, "magnetic_order": "none"}, "notes_on_the_results": {"notes": ["Aligned by the mean electrostatic potential, HSE06's valence-band top lies 0.84 eV below r²SCAN's, and its conduction-band bottom 0.35 eV above r²SCAN's, whose gap is 3.66 eV with the supercell's settings. Unless it is said below, a deep level stays put while those edges move, so its depth changes by that edge's shift.", "The formation energies and levels are from single points in our DFT code with r²SCAN, at the same k-point, on the structures that VASP relaxed: the perfect cell's and the defect's at charges of +1, 0, −1 and −2, and also as the trapped electron distorts it. The elements' energies are our DFT code's too, as the chemical potentials are. The structures, the spins, the orbitals that decide which states count and the relaxation that follows a capture are VASP's. So are r²SCAN's own gap and band edges above, and the energy by which the perfect crystal traps a carrier, which therefore compares only roughly with the energies here.", "At the level (+1/0) the electron is localised on a single Mo (one with 5 O neighbours). Its energy is taken from the orbital that it fills, in the distorted cell with that orbital empty, since r²SCAN would spread it out, and moves with the conduction-band bottom from r²SCAN to HSE06. It isn't known whether the defect can turn negative, since no starting structure put a second electron into the first one's distortion.", "At a charge of +1, it has 5 O at 1.79 to 1.87 Å, where Zn had 5 O at 1.96 to 2.05 Å. At a charge of 0 the defect has the localised electron. 67% of its orbital is on one Mo, with 11% on one O nearby. The Mo's 5 bonds to O, of 1.73 to 2.34 Å, change by between −0.01 and +0.08 Å.", "These energies put the crystal 52 meV per atom above its competing phases of other formulas, so it is taken as level with them, which narrows the chemical potentials' range or fixes them.", "At a charge of 0 the defect can capture a hole from the valence-band top, which frees 3.48 eV. The atoms then move, by 2.2 amu^½ Å in mass-weighted distance, and give 0.85 eV to phonons, so the emission peaks at 2.63 eV. Of that relaxation, 0.26 eV is the correction for the cell's size, mostly for the ions' polarisation beyond it. The motion and its forces are only those within the cell. By the forces that set off that motion, the phonons' mean energy is 90 meV, and so the Huang–Rhys factor is 9.5. That makes the band 0.65 eV wide at half its height in the cold, and 0.67 eV at 300 K. The two states' parabolas cross 2.0 eV up, which is the classical barrier to capture without light. Any error in HSE06's gap passes into these energies. Stiff modes rule the phonons' mean energy, so the Huang–Rhys factor is a lower bound. The hole is taken from its band's edge, though by this method it first traps itself in this crystal, by 0.77 eV, which would lower the zero-phonon line by as much. In our tests in GaN, this method's emission peaks were 0.15 to 0.9 eV too low.", "At a charge of −1 the extra electrons spread widely from each of the search's usual starting structures that settled in PBEsol, whose conduction band lies too low. So four distorted starting structures were relaxed again at a k-point where that band lies 0.06 eV higher. None gave a settled structure with those electrons localised in the gap. A DX centre isn't ruled out.", "These further numbers aren't settled. A state at a charge of −2 isn't counted, since this method can't put a further, loosely held electron on the same footing as the trapped first one. If it is counted, then by r²SCAN's own states, at +1, 0, −1 and −2, without the trapped one, (0/−2) lies 0.08 eV below the conduction-band bottom. A carrier in a wide orbital is counted from its band edge there, and moves with it from r²SCAN to HSE06. The energy of so spread an electron depends on the cell. At its one k-point, the perfect crystal's lowest empty level lies 0.04 eV above the conduction-band bottom.", "By this method an electron also traps itself in the perfect crystal, by 0.72 eV, so no more than the rest of its depth binds it to the defect.", "O₂ is taken as no richer than at 1000 K and 1 bar, and all else is at 0 K. With the Fermi level less than 2.41 eV above the valence-band top its energy is below zero, so it would form until it had pushed the Fermi level back. No growth is in equilibrium with so unstable a crystal. Its own atoms' chemical potentials are on average 0.05 eV higher than those that are used, and one element's may be many times that, which would shift the formation energies, but not the levels.", "The remaining notes are on the crystal's structure and ground state.", "The crystal's relaxation moved far from the starting structure."]}, "run_times": {"this_property": ["Our DFT code, r²SCAN single point (20 atoms, 36 k-points): 18 s on 4 vCPUs (AMD EPYC).", "Our DFT code, HSE06 single point with band energies (20 atoms, 20 k-points, bands at 4 k-points): 2.8 min on 16 vCPUs (Intel Xeon).", "Our DFT code, r²SCAN single point with band energies (20 atoms, 60 k-points, bands at 4 k-points): 26 s on 4 vCPUs (AMD EPYC).", "Our DFT code, r²SCAN DFPT Γ-point phonons, permittivity and Born charges with their ground state (20 atoms, 36 k-points, further k-points of its own for the field's response): 78 s on 16 vCPUs (AMD EPYC).", "pydefect, finite-size charge corrections, 31 runs: 2 to 4 s each on 4 vCPUs (AMD EPYC), summing to 79 s.", "Our DFT code, r²SCAN single point, 6 runs (60 atoms, 1 k-point): from 13 s to 61 s (spin-polarised) on 4 vCPUs (Intel Xeon), summing to 3.9 min.", "Our DFT code, r²SCAN single point with band energies (20 atoms, 60 k-points, bands at 13 k-points): 41 s on 4 vCPUs (Intel Xeon).", "Its runs, timed or not, include those on the perfect crystal, and any on an element, but not those behind its hull of competing phases."]}}